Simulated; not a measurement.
{"formula": "Sm2O2Se", "space_group": "P-3m1", "property": "effective masses", "method": {"name": "r²SCAN without spin–orbit coupling or phonons, as the bare bands' conductivity masses, averaged over each edge's carriers at 300 K", "program": "Our DFT code and BoltzTraP2 26.3.1", "known_error": "We have no test with 4f electrons in the core, and in our tests against HSE06 with spin–orbit coupling, r²SCAN's mean masses were 8% off for the electrons of 12 semiconductors and 13% off for the holes of nine, which were mostly too light."}, "notes": ["A carrier's mass is the harmonic mean over directions.", "The distance to the next band is the least at one k-point, among the states within 0.1 eV of the edge.", "Real 4f levels, which are left out, can lie within the gap, and then take the place of a band edge.", "The remaining notes are on the crystal's structure and ground state.", "Sm is calculated as trivalent, with its 4f electrons held in the core, so their moment and levels are left out. Its PAW file is pslibrary's, regenerated with an added f projector that was set by agreement with VASP.", "The gap in r²SCAN is usually too narrow, but the 4f levels that are left out, above all Pr's and Tb's, can really lie inside a wide gap, and make the real one narrower still."], "caution": "The crystal's structure or ground state is in some doubt; see the notes after the results.", "values": {"electron_mass_mₑ": 0.63, "electron_masses_by_direction_mₑ": {"in the ab plane": 0.56, "along c": 0.8}, "electron_density_of_states_mass_mₑ": 0.98, "effective_density_of_conduction_states_at_300_K_per_cm3": 2.5e+19, "conduction_bottom_at": "K", "distance_to_the_next_conduction_band_eV": 2.06, "hole_mass_mₑ": 0.83, "hole_masses_by_direction_mₑ": {"in the ab plane": 0.6, "along c": 3.5}, "hole_density_of_states_mass_mₑ": 1.9, "effective_density_of_valence_states_at_300_K_per_cm3": 6.8e+19, "valence_top_at": "A", "distance_to_the_next_valence_band_eV": 0.0}, "structure": {"cell": {"a": 3.935, "c": 6.943}, "sites": [["Sm", "2d", "1/3", "2/3", 0.2895], ["O", "2d", "1/3", "2/3", 0.6254], ["Se", "1a", 0, 0, 0]], "relaxed_in": "r²SCAN", "starting_structure": "a measured one from the Crystallography Open Database"}, "ground_state": {"method": "r²SCAN", "program": "our DFT code", "energy_above_hull_meV_per_atom": 0, "magnetic_order_without_4f_moments": "none"}, "notes_on_the_results": {"notes": ["Two bands meet at the valence top.", "The remaining notes are on the crystal's structure and ground state.", "Learned potentials relaxed some other structures of this formula and put them higher, and DFT didn't calculate them, so one may still be lower."]}, "run_times": {"this_property": ["Our DFT code, r²SCAN single point with band energies, 6 runs (5 atoms, 144 k-points): from 5 s (bands at 76 k-points) to 11 s (bands at 320 k-points) on 4 vCPUs (AMD EPYC), summing to 43 s.", "BoltzTraP2, band interpolation and Boltzmann transport (5 atoms, 3 bands, 439 irreducible k-points): 46 s on 4 vCPUs (AMD EPYC).", "Together these used 5.9 vCPU-minutes."]}}